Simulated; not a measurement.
{"formula": "YCu11Si", "space_group": "C2/m", "property": "relaxed structure and formation energy", "method": {"name": "r²SCAN", "program": "dft", "known_error": "On alloys and other crystals with few anions or none in our tests, it missed measured formation enthalpies by 0.05 eV per atom and volumes by 1.5% on average. Its competing phases and elements may have used any of our builds. Put on one zero, their energies agreed within 0.13 meV per atom in nine of ten, but about one magnetic run in fifty ended in another state."}, "notes": ["A learned potential took the relaxation's first steps, and DFT finished it. No distortion of lower symmetry was looked for, except any that an order of spins or orbitals brings, so the crystal may be unstable against one.", "The hull is built from a list of measured and predicted phases of these elements, in the same method. Most of those were relaxed by a learned potential and then loosely by DFT, which in a few left the potential's cell as it was.", "In our tests the cohesive energies of 22 transition metals missed by 0.4 eV per atom on average, and a compound carries its elements' errors in proportion.", "The states at the Fermi level are averaged over about 0.1 eV.", "A label such as Cu1 counts that element's sites, in the structure's order.", "The formation energy is relative to hcp Y (ferromagnetic in r²SCAN, unlike the real metal; the moments lower that metal by about 40 meV per Y atom), fcc Cu and diamond Si.", "Our list of phases has no other structure of this formula, so none was compared."], "values": {"formation_energy_eV_per_atom": -0.141, "energy_above_hull_meV_per_atom": 28, "cohesive_energy_eV_per_atom": 4.11, "band_gap_eV": 0.0, "states_at_fermi_level_per_eV_per_atom": 0.34, "unenhanced_sommerfeld_coefficient_mJ_per_K2_per_mol_of_atoms": 0.8, "density_g_per_cm3": 8.09, "volume_Å3_per_atom": 12.88, "magnetic_order": "none", "dimensions_of_bonding": 3, "is_polar": false, "nearest_neighbours_Å": {"Cu–Cu": 2.36, "Cu–Si": 2.36, "Y–Cu": 2.99}, "neighbours": {"Y": "18 Cu at 2.99 to 3.19 Å and 2 Si at 3.23 Å", "Cu1": "2 Si at 2.36 Å, 8 Cu (4 at 2.45 and 4 at 2.55 Å) and 2 Y at 3.19 Å", "Cu2": "10 Cu at 2.36 to 2.58 Å and 2 Y at 3.19 Å [icosahedron]", "Cu3": "1 Si at 2.39 Å, 9 Cu at 2.42 to 2.68 Å and 2 Y at 3.02 and 3.03 Å", "Cu4": "12 Cu at 2.43 to 2.99 Å, 1 Si at 2.59 Å and 1 Y at 2.99 Å", "Si": "10 Cu (2 at 2.36, 4 at 2.39 and 4 at 2.59 Å) and 2 Y at 3.23 Å [icosahedron]"}, "lowest_mixture_of_other_formulas": [{"formula": "Cu", "share_of_atoms": 0.769}, {"formula": "YCuSi", "space_group": "P6_3/mmc", "share_of_atoms": 0.231, "formation_energy_eV_per_atom": -0.736, "structure_is_from": "the Materials Project"}], "energy_above_that_mixture_meV_per_atom": 28}, "structure": {"cell": {"a": 4.724, "b": 11.871, "c": 6.387, "beta": 110.74}, "sites": [["Y", "2a", 0, 0, 0], ["Cu", "2c", 0, 0, 0.5], ["Cu", "4e", 0.25, 0.25, 0], ["Cu", "8j", 0.1058, 0.3882, 0.2247], ["Cu", "8j", 0.1729, 0.178, 0.3552], ["Si", "2d", 0, 0.5, 0.5]], "relaxed_in": "r²SCAN", "before_relaxation": {"source": "a calculated one from the Alexandria database", "space_group": "C2/m", "cell": {"a": 4.792, "b": 11.988, "c": 6.451, "beta": 110.63}, "sites": [["Y", "2a", 0, 0, 0], ["Cu", "2c", 0, 0, 0.5], ["Cu", "4e", 0.25, 0.25, 0], ["Cu", "8j", 0.1035, 0.3894, 0.2232], ["Cu", "8j", 0.1703, 0.1776, 0.3543], ["Si", "2d", 0, 0.5, 0.5]]}}, "notes_on_the_results": {"notes": ["The relaxed crystal is itself among the listed phases, one from Alexandria.", "No lower state came from starting with parallel spins."]}, "run_times": {"relaxation_and_ground_state": ["The learned potential PET-MAD, first guess at the structure, which DFT may not use (13 atoms): 10 s on 4 vCPUs (AMD EPYC).", "r²SCAN single point, 2 runs (13 atoms): 25 s (60 k-points, spin-polarised) and 34 s (240 k-points, light settings) on 4 vCPUs.", "r²SCAN single point, 3 runs (13 atoms): from 12 s to 23 s (both of those: 240 k-points, spin-polarised, light settings) on 16 vCPUs, summing to 58 s.", "r²SCAN relaxation, 2 runs (13 atoms): 14 s (240 k-points, 5 steps) and 95 s (640 k-points, 4 steps) on 16 vCPUs.", "r²SCAN single point with band energies (13 atoms, 324 k-points, bands at 414 k-points): 29 s on 16 vCPUs (AMD EPYC).", "Together these used 57 vCPU-minutes."]}}